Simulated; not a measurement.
{"material": "MgRh on β-Ga₂O₃(001)", "family": "contacts to zinc oxide and gallium oxide", "design": {"semiconductor": "beta-Ga2O3", "face": "(001)", "contact": "MgRh"}, "name": "MgRh on β-Ga₂O₃(001)", "semiconductor": "beta-Ga2O3", "semiconductor_face": "(001)", "contact": "MgRh", "contact_structure": "relaxed from COD 1539836", "contact_space_group": "Pm-3m", "spin": "none, so any magnetic order is left out", "terminating_element": null, "segregated_element": null, "method": "Periodic cells of alternating semiconductor and contact, each with two interfaces and its own orientation of the contact, which takes the strain. The learned potential PET-MAD chose each cell's endings and arrangement. The DFT code then relaxed all but the semiconductor's middle in r²SCAN (PAW, 480 eV). A barrier joins r²SCAN's Fermi level to the bulk's HSE06 band edges through the electrostatic potential in that middle. It and the interface energy are means of the cell's two interfaces. The interface energy is against the bulk semiconductor and the strained contact, whose strain energy is the learned potential's, at the chemical potentials given, which are in the middle of any range that is left free, and against the pure element for any added atoms. That with no reservoir has each cell at the potentials that favour it least, of those that the two crystals allow. A relaxation has settled once its forces are under 0.12 eV/Å and the next step promises under 0.03 eV, or once they are under 0.35 eV/Å and two steps have gained under 0.03 eV.", "check_against_measurements": {"summary": "This method failed its comparison with measurements on such contacts. Against published electron barriers of 28 contacts on ZnO and β-Ga₂O₃, it was 0.57 eV off (root mean square), and 0.28 eV too low on average. The difference between two contacts was 0.75 eV off, which is worse than the 0.25 eV of predicting none, as it makes barriers vary with the metal far more than measured ones do. Compounds and interface energies are unchecked. That comparison came before the search was made to favour stoichiometric faces, and a rerun of most of its cases was still worse than predicting none. The calculated gaps of ZnO and β-Ga₂O₃ are only 2.50 and 4.19 eV, against a measured 3.35 (as quoted in Allen's thesis, University of Canterbury, 2008) and 4.88 (as quoted by Mock et al., Physical Review B 96, 245205, 2017), so hole barriers are probably too low. So these values are this method's, and aren't known to be a real contact's.", "properties": {}}, "notes": ["every interface is clean and at 0 K; the search lets the outer 3 to 4 Å of each crystal mix, which for a reactive metal can take up most or all of the contact, as that may be only 11 Å thick", "the search is short and can miss the lowest arrangement, and the barriers have no image lowering or band bending", "the k-mesh is shifted to leave out the zone's centre, so states at a band's very edge aren't sampled; a negative barrier means that the Fermi level lies in the band, and its size is rough", "in choosing the cells, any more or less O than a stoichiometric face has was priced at whichever end of the semiconductor's range of chemical potentials favours it least"], "caution": "Some of these results are doubtful; see the notes after them.", "electron_barrier_eV": -0.16, "hole_barrier_eV": 4.34, "hse06_band_gap_eV": 4.19, "interface_energy_J_per_m2": -0.82, "interface_energy_with_no_reservoir_J_per_m2": -0.13, "values_are": "means over the cells", "cells_without_a_result": 0, "barrier_standard_error_eV": 0.36, "barrier_standard_error_is": "from the difference between a cell's two interfaces", "chemical_potentials_against_the_elements_eV": {"Ga": -2.61, "O": -1.74, "Mg": -0.47, "Rh": -0.47}, "cells": [{"contact_face": "(100)", "contact_strains_percent": [-0.8, -1.7], "area_angstrom2": 74.5, "formula": "Ga63Mg40O96Rh32", "electron_barrier_eV": -0.16, "hole_barrier_eV": 4.34, "interface_energy_J_per_m2": -0.82, "rough_electron_barriers_at_the_semiconductors_upper_and_lower_faces_from_the_field_in_its_middle_eV": [-0.52, 0.2], "k_mesh": [4, 2, 1], "largest_force_eV_per_angstrom": 0.088, "relaxation_settled": true, "thickest_mixed_layer_angstrom": 3.4, "contact_atoms": 72, "contact_atoms_over_3.6_angstrom_from_the_semiconductors": 37, "structure_from_the_learned_potential": {"lattice_angstrom": [[-6.077, 0.0, 0.0], [0.0, -12.256, 0.0], [2.597, -0.468, 36.973]], "species": ["Mg", "Mg", "Mg", "Mg", "Mg", "Mg", "Mg", "Mg", "Rh", "Rh", "Rh", "Rh", "Rh", "Rh", "Rh", "Rh", "Ga", "Ga", "Mg", "Mg", "Mg", "Mg", "Mg", "Mg", "O", "O", "O", "O", "O", "O", "O", "O", "Mg", "Ga", "Ga", "Ga", "Ga", "Mg", "Ga", "O", "O", "O", "O", "O", "O", "O", "O", "Ga", "Ga", "Ga", "O", "Ga", "O", "O", "O", "Ga", "Ga", "Ga", "Ga", "O", "O", "O", "O", "O", "O", "O", "O", "Ga", "Ga", "Ga", "Ga", "O", "O", "O", "O", "Ga", "Ga", "Ga", "Ga", "O", "O", "O", "O", "O", "O", "O", "O", "Ga", "Ga", "Ga", "Ga", "O", "O", "O", "O", "Ga", "Ga", "Ga", "Ga", "O", "O", "O", "O", "O", "O", "O", "O", "Ga", "Ga", "Ga", "Ga", "O", "O", "O", "O", "Ga", "Ga", "Ga", "Ga", "O", "O", "O", "O", "O", "O", "O", "O", "Ga", "Ga", "Ga", "Ga", "O", "O", "O", "O", "Ga", "Ga", "Ga", "Ga", "O", "O", "O", "O", "O", "O", "O", "O", "Ga", "Ga", "Ga", "Ga", "O", "O", "O", "O", "Ga", "Ga", "Ga", "Ga", "O", "O", "O", "O", "O", "O", "O", "O", "Mg", "Mg", "Ga", "Ga", "Ga", "Ga", "O", "O", "O", "O", "Ga", "Ga", "O", "O", "O", "O", "Mg", "Mg", "Mg", "Mg", "Mg", "Mg", "Ga", "Ga", "Rh", "Rh", "Rh", "Rh", "Rh", "Rh", "Rh", "Rh", "Mg", "Mg", "Mg", "Mg", "Mg", "Mg", "Mg", "Mg", "Rh", "Rh", "Rh", "Rh", "Rh", "Rh", "Rh", "Rh", "Mg", "Mg", "Mg", "Mg", "Mg", "Mg", "Mg", "Mg", "Rh", "Rh", "Rh", "Rh", "Rh", "Rh", "Rh", "Rh"], "cartesian_positions_angstrom": [[-4.85, -1.097, -15.48], [-1.844, -4.142, -15.446], [-1.842, -10.264, -15.455], [-1.828, -1.129, -15.428], [-4.875, -10.279, -15.413], [-4.875, -4.135, -15.392], [-1.868, -7.251, -15.321], [-4.889, -7.27, -15.316], [-0.303, -11.834, -13.925], [-3.296, -11.802, -13.917], [-0.37, -5.616, -13.849], [-3.36, -5.612, -13.84], [-0.391, -8.853, -13.792], [-0.286, -2.606, -13.778], [-3.368, -8.88, -13.754], [-3.329, -2.62, -13.758], [-4.795, -1.03, -12.618], [-1.844, -4.118, -12.432], [-5.004, -7.187, -12.286], [-1.752, -1.142, -12.262], [-4.941, -4.059, -12.152], [-4.927, -10.522, -12.147], [-1.887, -7.144, -12.11], [-1.796, -10.481, -12.036], [-3.528, -7.042, -10.919], [-4.436, -12.206, -10.869], [-0.284, -6.613, -10.837], [-1.382, -12.206, -10.776], [-1.852, -4.232, -10.498], [-5.654, -9.831, -10.357], [-4.69, -4.291, -10.29], [-2.506, -9.982, -10.158], [-3.977, -8.769, -9.984], [-4.639, -5.985, -9.675], [-5.915, -12.157, -9.642], [-2.912, -11.936, -9.572], [-1.409, -5.746, -9.527], [-3.276, -3.315, -9.456], [-0.96, -9.269, -9.331], [-2.983, -1.468, -8.844], [-1.578, -7.633, -8.749], [-5.992, -1.504, -8.737], [-4.644, -7.6, -8.627], [-2.985, -5.525, -8.245], [-4.493, -11.592, -8.268], [-1.472, -11.592, -8.201], [-0.04, -5.527, -8.167], [-1.45, -1.334, -7.514], [-4.512, -1.293, -7.466], [-3.071, -7.4, -7.395], [-0.148, -9.391, -7.385], [-0.012, -7.312, -7.339], [-4.421, -3.292, -7.34], [-1.525, -3.275, -7.282], [-3.095, -9.359, -7.2], [-4.64, -10.347, -6.894], [-6.014, -4.13, -6.9], [-2.969, -4.307, -6.777], [-1.638, -10.432, -6.772], [-4.563, -6.99, -6.22], [-2.996, -0.926, -6.29], [-1.547, -7.031, -6.247], [0.036, -0.95, -6.264], [-4.592, -10.712, -5.101], [-3.029, -4.681, -5.025], [-1.527, -10.773, -5.022], [0.016, -4.58, -5.107], [-4.557, -7.505, -4.484], [-3.038, -1.377, -4.484], [-1.519, -7.505, -4.484], [0.0, -1.377, -4.484], [-4.557, -2.371, -4.196], [-3.038, -8.498, -4.196], [-1.519, -2.371, -4.196], [0.0, -8.498, -4.196], [-4.557, -4.28, -3.866], [-3.038, -10.408, -3.866], [-1.519, -4.28, -3.866], [0.0, -10.408, -3.866], [-4.557, -6.171, -3.178], [-3.038, -0.043, -3.178], [-1.519, -6.171, -3.178], [0.0, -0.043, -3.178], [-4.557, -10.242, -2.462], [-3.038, -4.115, -2.462], [-1.519, -10.242, -2.462], [0.0, -4.115, -2.462], [-4.557, -12.133, -1.775], [-3.038, -6.005, -1.775], [-1.519, -12.133, -1.775], [0.0, -6.005, -1.775], [-4.557, -1.787, -1.445], [-3.038, -7.915, -1.445], [-1.519, -1.787, -1.445], [0.0, -7.915, -1.445], [-4.557, -8.908, -1.156], [-3.038, -2.78, -1.156], [-1.519, -8.908, -1.156], [0.0, -2.78, -1.156], [-4.557, -5.652, -0.616], [-3.038, -11.78, -0.616], [-1.519, -5.652, -0.616], [0.0, -11.78, -0.616], [-4.557, -9.376, 0.616], [-3.038, -3.248, 0.616], [-1.519, -9.376, 0.616], [0.0, -3.248, 0.616], [-4.557, -6.119, 1.156], [-3.038, -12.247, 1.156], [-1.519, -6.119, 1.156], [0.0, -12.247, 1.156], [-4.557, -0.985, 1.445], [-3.038, -7.113, 1.445], [-1.519, -0.985, 1.445], [0.0, -7.113, 1.445], [-4.557, -2.894, 1.775], [-3.038, -9.022, 1.775], [-1.519, -2.894, 1.775], [0.0, -9.022, 1.775], [-4.557, -4.785, 2.462], [-3.038, -10.913, 2.462], [-1.519, -4.785, 2.462], [0.0, -10.913, 2.462], [-4.557, -8.857, 3.178], [-3.038, -2.729, 3.178], [-1.519, -8.857, 3.178], [0.0, -2.729, 3.178], [-4.557, -10.747, 3.866], [-3.038, -4.619, 3.866], [-1.519, -10.747, 3.866], [0.0, -4.619, 3.866], [-4.557, -0.401, 4.196], [-3.038, -6.529, 4.196], [-1.519, -0.401, 4.196], [0.0, -6.529, 4.196], [-4.557, -7.522, 4.484], [-3.038, -1.394, 4.484], [-1.519, -7.522, 4.484], [0.0, -1.394, 4.484], [-4.559, -4.194, 4.99], [-3.037, -10.322, 4.99], [-1.516, -4.321, 5.11], [-0.002, -10.448, 5.11], [-4.528, -8.006, 6.257], [-3.069, -1.879, 6.257], [-1.514, -7.908, 6.31], [-0.006, -1.78, 6.31], [-3.043, -10.739, 6.708], [-4.55, -4.61, 6.708], [-6.089, -10.871, 6.9], [-1.503, -4.744, 6.9], [-1.601, -11.797, 7.25], [-5.992, -5.669, 7.253], [-4.494, -11.772, 7.303], [-3.1, -5.643, 7.301], [-3.025, -7.64, 7.46], [-4.572, -1.512, 7.46], [-1.569, -1.509, 7.442], [-6.028, -7.636, 7.442], [-1.512, -3.37, 8.178], [-0.006, -9.498, 8.178], [-3.01, -9.594, 8.186], [-4.587, -3.466, 8.187], [-3.108, -1.344, 8.769], [-4.489, -7.472, 8.77], [-1.458, -7.374, 8.905], [-0.064, -1.245, 8.906], [-3.16, -11.724, 9.179], [-4.44, -5.596, 9.179], [-1.365, -9.226, 9.605], [-0.158, -3.097, 9.607], [-4.476, -9.186, 9.622], [-3.123, -3.057, 9.623], [-1.563, -11.111, 10.124], [-6.034, -4.982, 10.127], [-2.922, -4.974, 10.212], [-4.675, -11.101, 10.216], [-0.148, -0.029, 10.417], [-1.374, -6.158, 10.416], [-2.896, -8.982, 10.755], [-4.702, -2.852, 10.756], [-5.912, -8.839, 10.847], [-1.688, -2.712, 10.846], [-2.307, -10.686, 12.015], [-5.289, -4.558, 12.016], [-2.37, -4.367, 12.118], [-5.225, -10.495, 12.12], [-2.537, -7.803, 12.28], [-5.064, -1.674, 12.282], [-2.161, -1.631, 12.55], [-5.438, -7.76, 12.549], [-0.912, -6.129, 13.43], [-0.61, -0.0, 13.432], [-3.666, -0.018, 13.7], [-3.93, -6.146, 13.699], [-0.834, -9.254, 13.862], [-0.687, -3.128, 13.86], [-3.732, -3.111, 13.919], [-3.864, -9.238, 13.923], [-5.289, -1.506, 15.321], [-2.309, -7.63, 15.318], [-2.267, -4.679, 15.341], [-5.329, -10.801, 15.342], [-5.345, -4.703, 15.342], [-2.251, -10.825, 15.344], [-5.381, -7.65, 15.379], [-2.218, -1.526, 15.382], [-0.734, -0.03, 16.924], [-0.784, -9.222, 16.895], [-0.787, -6.166, 16.93], [-0.739, -3.114, 16.894], [-3.787, -0.028, 16.917], [-3.802, -9.221, 16.891], [-3.812, -6.164, 16.924], [-3.796, -3.115, 16.891], [-5.311, -10.727, 18.454], [-5.326, -7.696, 18.468], [-5.315, -4.649, 18.47], [-5.3, -1.581, 18.442], [-2.284, -10.741, 18.458], [-2.298, -7.696, 18.464], [-2.288, -4.639, 18.469], [-2.274, -1.579, 18.436], [-0.747, -0.032, 19.968], [-0.775, -9.205, 20.01], [-0.779, -6.189, 20.037], [-0.756, -3.105, 19.98], [-3.796, -0.033, 19.984], [-3.802, -9.203, 20.022], [-3.802, -6.19, 20.052], [-3.79, -3.103, 19.992]]}, "structure_relaxed_in_r2scan": {"lattice_angstrom": [[-6.077, 0.0, 0.0], [0.0, -12.256, 0.0], [2.589, -0.479, 37.05]], "species": ["Mg", "Mg", "Mg", "Mg", "Mg", "Mg", "Mg", "Mg", "Rh", "Rh", "Rh", "Rh", "Rh", "Rh", "Rh", "Rh", "Ga", "Ga", "Mg", "Mg", "Mg", "Mg", "Mg", "Mg", "O", "O", "O", "O", "O", "O", "O", "O", "Mg", "Ga", "Ga", "Ga", "Ga", "Mg", "Ga", "O", "O", "O", "O", "O", "O", "O", "O", "Ga", "Ga", "Ga", "O", "Ga", "O", "O", "O", "Ga", "Ga", "Ga", "Ga", "O", "O", "O", "O", "O", "O", "O", "O", "Ga", "Ga", "Ga", "Ga", "O", "O", "O", "O", "Ga", "Ga", "Ga", "Ga", "O", "O", "O", "O", "O", "O", "O", "O", "Ga", "Ga", "Ga", "Ga", "O", "O", "O", "O", "Ga", "Ga", "Ga", "Ga", "O", "O", "O", "O", "O", "O", "O", "O", "Ga", "Ga", "Ga", "Ga", "O", "O", "O", "O", "Ga", "Ga", "Ga", "Ga", "O", "O", "O", "O", "O", "O", "O", "O", "Ga", "Ga", "Ga", "Ga", "O", "O", "O", "O", "Ga", "Ga", "Ga", "Ga", "O", "O", "O", "O", "O", "O", "O", "O", "Ga", "Ga", "Ga", "Ga", "O", "O", "O", "O", "Ga", "Ga", "Ga", "Ga", "O", "O", "O", "O", "O", "O", "O", "O", "Mg", "Mg", "Ga", "Ga", "Ga", "Ga", "O", "O", "O", "O", "Ga", "Ga", "O", "O", "O", "O", "Mg", "Mg", "Mg", "Mg", "Mg", "Mg", "Ga", "Ga", "Rh", "Rh", "Rh", "Rh", "Rh", "Rh", "Rh", "Rh", "Mg", "Mg", "Mg", "Mg", "Mg", "Mg", "Mg", "Mg", "Rh", "Rh", "Rh", "Rh", "Rh", "Rh", "Rh", "Rh", "Mg", "Mg", "Mg", "Mg", "Mg", "Mg", "Mg", "Mg", "Rh", "Rh", "Rh", "Rh", "Rh", "Rh", "Rh", "Rh"], "cartesian_positions_angstrom": [[-4.837, -1.081, -15.49], [-1.835, -4.143, -15.48], [-1.832, -10.268, -15.556], [-1.825, -1.144, -15.453], [-4.874, -10.281, -15.432], [-4.857, -4.114, -15.421], [-1.866, -7.219, -15.352], [-4.871, -7.292, -15.304], [-0.358, -11.815, -13.92], [-3.229, -11.764, -13.911], [-0.335, -5.593, -13.869], [-3.37, -5.58, -13.847], [-0.482, -8.863, -13.785], [-0.275, -2.613, -13.779], [-3.268, -8.95, -13.739], [-3.309, -2.623, -13.738], [-4.783, -1.002, -12.692], [-1.814, -4.128, -12.462], [-4.971, -7.204, -12.359], [-1.73, -1.143, -12.272], [-4.925, -4.049, -12.172], [-4.943, -10.511, -12.201], [-1.872, -7.105, -12.134], [-1.816, -10.488, -11.983], [-3.516, -7.049, -10.92], [-4.415, -12.179, -10.855], [-0.247, -6.659, -10.771], [-1.408, -12.208, -10.753], [-1.853, -4.257, -10.504], [-5.696, -9.936, -10.271], [-4.699, -4.294, -10.292], [-2.547, -9.978, -10.093], [-4.041, -8.773, -10.033], [-4.666, -6.011, -9.752], [-5.906, -12.102, -9.678], [-2.927, -11.933, -9.568], [-1.404, -5.738, -9.517], [-3.275, -3.277, -9.552], [-1.005, -9.246, -9.348], [-2.986, -1.475, -8.814], [-1.564, -7.627, -8.704], [-5.99, -1.451, -8.732], [-4.63, -7.602, -8.618], [-2.963, -5.518, -8.197], [-4.476, -11.593, -8.216], [-1.498, -11.598, -8.152], [-0.048, -5.52, -8.14], [-1.443, -1.298, -7.52], [-4.513, -1.262, -7.473], [-3.077, -7.369, -7.403], [-0.143, -9.38, -7.33], [-0.012, -7.304, -7.346], [-4.44, -3.262, -7.279], [-1.508, -3.234, -7.212], [-3.095, -9.326, -7.118], [-4.635, -10.329, -6.884], [-6.017, -4.131, -6.896], [-2.968, -4.27, -6.787], [-1.638, -10.412, -6.762], [-4.571, -6.973, -6.202], [-2.998, -0.916, -6.263], [-1.545, -7.018, -6.224], [0.04, -0.922, -6.241], [-4.587, -10.701, -5.07], [-3.029, -4.65, -5.012], [-1.526, -10.76, -4.998], [0.014, -4.573, -5.076], [-4.557, -7.505, -4.484], [-3.038, -1.377, -4.484], [-1.519, -7.505, -4.484], [0.0, -1.377, -4.484], [-4.557, -2.371, -4.196], [-3.038, -8.498, -4.196], [-1.519, -2.371, -4.196], [0.0, -8.498, -4.196], [-4.557, -4.28, -3.866], [-3.038, -10.408, -3.866], [-1.519, -4.28, -3.866], [0.0, -10.408, -3.866], [-4.557, -6.171, -3.178], [-3.038, -0.043, -3.178], [-1.519, -6.171, -3.178], [0.0, -0.043, -3.178], [-4.557, -10.242, -2.462], [-3.038, -4.115, -2.462], [-1.519, -10.242, -2.462], [0.0, -4.115, -2.462], [-4.557, -12.133, -1.775], [-3.038, -6.005, -1.775], [-1.519, -12.133, -1.775], [0.0, -6.005, -1.775], [-4.557, -1.787, -1.445], [-3.038, -7.915, -1.445], [-1.519, -1.787, -1.445], [0.0, -7.915, -1.445], [-4.557, -8.908, -1.156], [-3.038, -2.78, -1.156], [-1.519, -8.908, -1.156], [0.0, -2.78, -1.156], [-4.557, -5.652, -0.616], [-3.038, -11.78, -0.616], [-1.519, -5.652, -0.616], [0.0, -11.78, -0.616], [-4.557, -9.376, 0.616], [-3.038, -3.248, 0.616], [-1.519, -9.376, 0.616], [0.0, -3.248, 0.616], [-4.557, -6.119, 1.156], [-3.038, -12.247, 1.156], [-1.519, -6.119, 1.156], [0.0, -12.247, 1.156], [-4.557, -0.985, 1.445], [-3.038, -7.113, 1.445], [-1.519, -0.985, 1.445], [0.0, -7.113, 1.445], [-4.557, -2.894, 1.775], [-3.038, -9.022, 1.775], [-1.519, -2.894, 1.775], [0.0, -9.022, 1.775], [-4.557, -4.785, 2.462], [-3.038, -10.913, 2.462], [-1.519, -4.785, 2.462], [0.0, -10.913, 2.462], [-4.557, -8.857, 3.178], [-3.038, -2.729, 3.178], [-1.519, -8.857, 3.178], [0.0, -2.729, 3.178], [-4.557, -10.747, 3.866], [-3.038, -4.619, 3.866], [-1.519, -10.747, 3.866], [0.0, -4.619, 3.866], [-4.557, -0.401, 4.196], [-3.038, -6.529, 4.196], [-1.519, -0.401, 4.196], [0.0, -6.529, 4.196], [-4.557, -7.522, 4.484], [-3.038, -1.394, 4.484], [-1.519, -7.522, 4.484], [0.0, -1.394, 4.484], [-4.557, -4.221, 4.974], [-3.038, -10.348, 4.974], [-1.517, -4.327, 5.08], [-0.003, -10.454, 5.08], [-4.524, -8.005, 6.24], [-3.072, -1.876, 6.24], [-1.51, -7.929, 6.282], [-0.01, -1.801, 6.281], [-3.054, -10.755, 6.708], [-4.542, -4.627, 6.708], [-6.096, -10.872, 6.895], [-1.5, -4.745, 6.895], [-1.599, -11.809, 7.195], [-5.997, -5.682, 7.194], [-4.511, -11.788, 7.254], [-3.086, -5.66, 7.255], [-3.005, -7.656, 7.474], [-4.592, -1.527, 7.473], [-1.566, -1.517, 7.449], [-6.031, -7.646, 7.45], [-1.508, -3.37, 8.138], [-0.012, -9.498, 8.139], [-3.021, -9.591, 8.146], [-4.575, -3.462, 8.145], [-3.11, -1.344, 8.741], [-4.487, -7.473, 8.742], [-1.453, -7.375, 8.876], [-0.068, -1.247, 8.874], [-3.152, -11.744, 9.213], [-4.444, -5.617, 9.211], [-1.329, -9.23, 9.621], [-0.193, -3.101, 9.62], [-4.456, -9.19, 9.626], [-3.142, -3.06, 9.625], [-1.548, -11.116, 10.1], [-6.048, -4.987, 10.094], [-2.932, -4.961, 10.196], [-4.665, -11.09, 10.197], [-0.143, -0.042, 10.483], [-1.377, -6.166, 10.483], [-2.876, -8.978, 10.716], [-4.722, -2.848, 10.715], [-5.902, -8.839, 10.805], [-1.697, -2.709, 10.804], [-2.304, -10.707, 12.019], [-5.29, -4.575, 12.01], [-2.378, -4.31, 12.102], [-5.218, -10.444, 12.104], [-2.56, -7.842, 12.284], [-5.038, -1.714, 12.285], [-2.174, -1.629, 12.633], [-5.421, -7.757, 12.623], [-0.957, -6.121, 13.296], [-0.561, 0.005, 13.311], [-3.706, 0.01, 13.676], [-3.895, -6.115, 13.667], [-0.865, -9.275, 13.835], [-0.652, -3.155, 13.834], [-3.762, -3.144, 13.916], [-3.838, -9.269, 13.913], [-5.294, -1.503, 15.316], [-2.304, -7.627, 15.306], [-2.25, -4.68, 15.33], [-5.346, -10.802, 15.336], [-5.353, -4.744, 15.338], [-2.244, -10.867, 15.338], [-5.373, -7.666, 15.386], [-2.221, -1.541, 15.391], [-0.727, -0.04, 16.96], [-0.798, -9.232, 16.91], [-0.792, -6.173, 16.949], [-0.722, -3.124, 16.908], [-3.804, -0.03, 16.939], [-3.783, -9.239, 16.899], [-3.794, -6.159, 16.933], [-3.815, -3.134, 16.901], [-5.31, -10.718, 18.479], [-5.318, -7.704, 18.476], [-5.312, -4.67, 18.507], [-5.299, -1.598, 18.473], [-2.286, -10.75, 18.491], [-2.297, -7.708, 18.474], [-2.284, -4.638, 18.492], [-2.279, -1.596, 18.452], [-0.753, -0.045, 19.982], [-0.782, -9.196, 20.034], [-0.79, -6.207, 20.059], [-0.758, -3.11, 20.01], [-3.796, -0.05, 20.005], [-3.789, -9.19, 20.056], [-3.775, -6.215, 20.082], [-3.784, -3.11, 20.028]]}}], "notes_on_the_results": {"notes": ["in cell 1 one or more of the contact's atoms have at least four O neighbours, as in their oxide, which the mixed layer's thickness can miss; the barrier is that of this reacted interface", "at electron barriers under 0.31 eV the Fermi level is inside r²SCAN's own conduction band, whose electrons may hold the barrier up", "in its cell the two crystals have mixed, so the interface isn't abrupt: the barrier there is that of the mixed layer found, and not of the contact's own crystal and face, and the interface energy includes the heat of that reaction, as far as this thin cell and short search let it go", "the search could add or remove atoms at the chemical potentials given, as if from a reservoir, and the interface energy includes what that gained; had the two crystals been their only source, with pure elements left over, the same cells would give −0.13 J/m², or less if those elements reacted in turn", "the valence edge is the highest level on the k-mesh, without spin–orbit coupling, so the gap and the hole barrier may be a little over this method's converged values"]}, "run_times": ["structure search with the learned potential PET-MAD, 3 runs (173 to 240 atoms): 930 to 1,598 s each on 16 vCPUs (AMD EPYC).", "r²SCAN relaxation (231 atoms): 479 s on 16 vCPUs (Intel Xeon).", "r²SCAN single point (231 atoms): 1,363 s on 16 vCPUs (Intel Xeon)."]}